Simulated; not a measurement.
{"formula": "ScCoBC", "space_group": "P4/nmm", "property": "magnetocrystalline anisotropy and orbital moments", "method": {"name": "r²SCAN with spin–orbit coupling, in the projected form, by second variation, summed by tetrahedra", "program": "dft", "known_error": "On 20 ferromagnetic metals in our tests, given their measured structures and orders, it had the measured easy direction for 16 and the anisotropy constant within a factor of two for 10, but another order can reverse its sign. r²SCAN has no unique form for spins that can tilt. On 60 random magnets with small cells, in the DFT code but with smearing, older PAW data and coarser k-meshes, the spin–orbit part in its multicollinear form, which we trust less, differed from the projected form's by a median of 21%, and had the other sign for 6. In the projected form, second variation came within 10% of self-consistent runs for 56 of the 58 of those that had both."}, "notes": ["The anisotropy is for 0 K, and includes the dipolar energy. We haven't tested the orbital moments against measurements.", "The remaining notes are on the crystal's structure and ground state.", "r²SCAN puts the magnetic metals Cr, Fe and Co too low in energy beside many of their compounds, so one that has been made can seem unstable, most of all where that element is among its competing phases.", "r²SCAN can give a metal moments that are too large, or that the real one lacks, and can choose the wrong order."], "values": {"anisotropy_constant_MJ_per_m3": 0.2, "anisotropy_energy_meV_per_magnetic_atom": 0.053, "easy_axis": "c", "direction_is_clear_of_the_k_point_error": true, "orbital_moments_μB": {"spins along c": {"Co": 0.061}, "spins along a": {"Co": 0.048}}}, "structure": {"origin_choice": 2, "cell": {"a": 3.333, "c": 7.71}, "sites": [["Sc", "2c", 0.25, 0.25, 0.3503], ["Co", "2a", 0.75, 0.25, 0], ["B", "2c", 0.25, 0.25, 0.8308], ["C", "2c", 0.25, 0.25, 0.6399]], "relaxed_in": "r²SCAN", "starting_structure": "a calculated one from the Alexandria database"}, "ground_state": {"method": "r²SCAN", "program": "dft", "energy_above_hull_meV_per_atom": 35, "magnetic_order": "antiferromagnetic"}, "notes_on_the_results": {"notes": ["In the calculated order, spins are parallel out to 7.45 Å, and opposed in all of the Co–Co pairs at 7.71 Å and in all at 8.06 Å. The real crystal's pattern can be another.", "Spin–orbit coupling is added to the collinear state by second variation. In r²SCAN the spin moments within atomic spheres are Co ±1.37, B ±0.04 μB.", "The easy axis is c. Spins at right angles to it, along a, cost 0.053 meV per magnetic atom more, so K = 0.197 MJ/m³, to within about 0.044 from the k-points and how they are summed.", "In meV per magnetic atom, the energy along a less that along c is made of +0.093 from spin–orbit coupling in second variation with smearing, +0.010 from removing the smearing and −0.050 from the dipolar fields between the atoms (without a sample's shape). Half the change in each element's spin–orbit energy is Sc −0.004, Co +0.102, B +0.000, C −0.001. That splits what two elements cause together equally between them, and would add up to the first part if second order were exact.", "Orbital moments are means over a site's atoms, projected on orthogonalised (Löwdin) atomic orbitals, in second variation, and positive where parallel to the atom's spin.", "The dipolar part is summed over the spin density of the run without spin–orbit coupling. It leaves out each atom's field on itself, taking an atom to be all the points that lie nearest to it. With touching spheres as the atoms, it would be −0.051 meV per magnetic atom, in place of −0.050.", "In its projected form, r²SCAN sees the spin density only along the direction that is being tested, so a tilt of the spins away from that direction has no exchange field.", "The finest k-mesh has 2,904 points. The directions' energies are summed on it by tetrahedra, which have no smearing but converge more slowly with the k-mesh. The density, the spin and orbital moments and the elements' shares have a Gaussian smearing of 0.1 eV. The PAW data and the cutoff, of 561 eV, are the defaults of the DFT code."]}, "run_times": {"this_property": ["r²SCAN single point (16 atoms, 363 k-points, spin-polarised): 24 s on 4 vCPUs (Intel Xeon).", "NumPy and SciPy, dipolar sum over the spin density: 7 s on 4 vCPUs (Intel Xeon).", "r²SCAN single point with force-theorem magnetic anisotropy, continued from the converged state (16 atoms, 363 k-points, 2,904-point k-mesh for the non-self-consistent bands, spin-polarised): 5.1 min on 4 vCPUs (Intel Xeon).", "Together these used 23 vCPU-minutes."]}}